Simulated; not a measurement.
{"formula": "YTa2Ru2", "space_group": "I4/mmm", "property": "orbital make-up of the electronic states", "method": {"name": "r²SCAN, with Löwdin's projections of the states", "program": "our DFT code", "known_error": "In our tests on 61 crystals, our DFT code and VASP agreed within 0.05 eV on a centre and 1 point on a share nine times in ten, but another choice of orbitals often changes a share by 10 to 60% of itself, and typically moves a centre by 0.1 eV, or by 0.3 for an early metal's d and 0.7 for a metal's p."}, "notes": ["Our DFT code projects the states on free atoms' orbitals, made orthogonal by Löwdin's method, and our own script averages over energy, so counts and shares are approximate.", "A shell's centre is the mean energy of the middle 80% of its filled states, over all its element's atoms, and its marks are the means around their 10% and 90% points. Its count includes its share of the bonds, so a formally empty shell has one too.", "Energies are from the Fermi level, and states are counted down to −12 eV, or −17 for Y 4d and Ta 5d. A shell may have gaps between its marks, so its centre is a mean and needn't be a level. Weight in a distant band can pull a mark far out, and the centre too.", "Densities of states are of both spins, and are converged to about 5%, except beside narrow peaks and in dips. Those at the Fermi level are averaged over about 0.1 eV, so beside a steep edge they take in its tail.", "The rest of the states lies in shells that aren't named, such as most elements' outer s, or in no orbital, as between the atoms. Most metals' empty p shells aren't projected on, so their neighbours' counts and shares take in part of that weight.", "The d shell of Y is wide enough to take in part of the neighbours' states, so its weight in the filled states and at the Fermi level can be too high.", "These states are calculated without spin–orbit coupling, which would split Ta 5d."], "structure": {"cell": {"a": 4.336, "c": 10.641}, "sites": [["Y", "2a", 0, 0, 0], ["Ta", "4d", 0, 0.5, 0.25], ["Ru", "4e", 0, 0, 0.3803]], "relaxed_in": "r²SCAN", "starting_structure": "a calculated one from the Open Quantum Materials Database"}, "values": {"filled_shells": {"Y 4d": {"electrons_per_atom": 1.9, "centre_eV": -2.13, "lower_mark_eV": -4.1, "upper_mark_eV": -0.2}, "Ta 5d": {"electrons_per_atom": 3.9, "centre_eV": -2.45, "lower_mark_eV": -4.1, "upper_mark_eV": -0.4}, "Ru 4d": {"electrons_per_atom": 7.3, "centre_eV": -2.76, "lower_mark_eV": -4.0, "upper_mark_eV": -1.3}}, "states_at_the_fermi_level_per_eV_per_atom": 0.62, "mean_states_per_eV_per_atom_in_ranges_from_the_fermi_level": {"−1.5 to 0 eV": 0.73, "−0.3 to 0 eV": 0.82, "0 to 0.3 eV": 0.53, "0 to 1.5 eV": 0.69}, "shares_at_the_fermi_level_percent": {"Ta 5d": 43, "Y 4d": 22, "Ru 4d": 21, "the rest": 15}, "states_at_the_fermi_level_per_eV_per_atom_of_its_element": {"Y 4d": 0.68, "Ta 5d": 0.66, "Ru 4d": 0.32}}, "ground_state": {"method": "r²SCAN", "program": "our DFT code", "energy_above_hull_meV_per_atom": 79, "magnetic_order": "none"}, "notes_on_the_results": {"notes": ["Within 1.5 eV of the Fermi level the density of states, per eV and atom and averaged over about 0.1 eV, is highest (1.11) at the upper end of that range. Within 1.5 eV of the Fermi level it is lowest (0.44) at +0.85 eV."]}, "run_times": {"this_property": ["Our DFT code, r²SCAN single point with density of states (5 atoms, 9×9×9 k-mesh, 16×16×16 k-mesh for the density of states): 43 s on 4 vCPUs (Intel Xeon)."]}}